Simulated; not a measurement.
{"formula": "YbTe", "space_group": "Fm-3m", "property": "relaxed structure and ground state", "method": {"name": "r²SCANh", "program": "our DFT code", "in_general": "The crystal is relaxed with density functional theory in our DFT code, a plane-wave PAW code, using r²SCANh, a hybrid of r²SCAN with a tenth of exact exchange, with spin. DFT starts from a learned potential's guess (PET-MAD or PET-OMat) where that lies near the starting structure, and from the starting structure too where the guess goes far. A few collinear magnetic orders are tried wherever a moment survives, and the relaxation keeps the starting symmetry unless such an order lowers it. All this is at 0 K, for perfectly ordered crystals, without zero-point energy, spin–orbit coupling, a Hubbard U or long-range dispersion forces. Here r²SCAN relaxes each crystal first and searches its magnetic orders. r²SCANh then relaxes it again on a coarser k-mesh, and its energy is corrected to the usual mesh by the change that r²SCAN shows between the two. That leaves an error of about 2 meV per atom in an insulator, and up to 20 in a metal. Where both functionals give a crystal no moments and a gap of over 0.15 eV, and r²SCAN shows that the coarser mesh displaces its structure, that is corrected in the same way.", "caveats": ["Spin–orbit coupling, which is left out, may narrow or close this gap. In our tests on 257 tellurides, pooled over methods from PBE and r²SCAN to hybrids and G₀W₀, it took 0.2 eV off the gap in the median, and up to 0.6.", "With divalent ytterbium a hybrid's gap can depend on the code. In HSE06, on the same structures of YbS, YbSe and YbTe, VASP's gap was narrower than that of our DFT code by 12 to 17%, which is about 0.1 eV. In those DFT code is probably nearer to HSE06's own result, since its all-electron and PAW gaps differed by 1% in YbSe, though no independent code has confirmed that. YbB₆ went the other way, with a small gap in VASP and none in our DFT code."]}, "notes": ["Yb's 4f electrons are in the valence. Functionals often place such levels poorly, and we haven't tested r²SCANh on them."], "structure": {"cell": {"a": 6.335}, "sites": [["Yb", "4a", 0, 0, 0], ["Te", "4b", 0.5, 0.5, 0.5]], "relaxed_in": "r²SCANh", "starting_structure": "a measured one from the Crystallography Open Database", "before_relaxation": {"space_group": "Fm-3m", "cell": {"a": 6.366}, "sites": [["Yb", "4a", 0, 0, 0], ["Te", "4b", 0.5, 0.5, 0.5]]}}, "values": {"volume_Å3_per_atom": 31.78, "density_g_per_cm3": 7.85, "formation_energy_eV_per_atom": -1.922, "band_gap_eV": 0.56, "least_direct_gap_eV": 0.76, "magnetic_order": "none"}, "measured": ["Measured at an unlisted temperature: a = 6.366 Å (Colloques Internationaux du Centre National de la Recherche Scientifique 157, 397, 1967; COD 1540129). The relaxed volume is 1.4% smaller."], "notes_on_the_results": {"notes": ["Relaxed YbTe: space group Fm-3m, 2 atoms in the primitive cell, 31.78 Å³ per atom, 7.85 g/cm³", "Neighbours: Yb has 6 Te at 3.17 Å [YbTe₆ octahedron]. Te has 6 Yb at 3.17 Å.", "Formation energy: −1.922 eV per atom, from fcc Yb (space group Fm-3m) and trigonal Te (space group P3_121).", "Magnetism: no moments. No lower state with moments came from a search in r²SCAN.", "r²SCANh began from r²SCAN's result, and ran on a coarser k-mesh. r²SCAN makes this crystal a metal, unlike r²SCANh, so it can't correct the energy for that mesh, which may leave it off by up to about 20 meV per atom.", "r²SCAN had relaxed the crystal to 30.89 Å³ per atom.", "Band gap (r²SCANh): 0.56 eV, indirect, from Γ to X. The least direct gap is 0.76 eV, at X. Spin–orbit coupling, which is left out, may narrow or close this gap. In our tests on 257 tellurides, pooled over methods from PBE and r²SCAN to hybrids and G₀W₀, it took 0.2 eV off the gap in the median, and up to 0.6. On this structure r²SCAN has no gap."]}, "run_times": {"this_calculation": ["Our DFT code, r²SCAN single point, 6 runs (2 atoms): from 3 s (5×5×5 k-mesh, spin-polarised) to 9 s (15×15×15 k-mesh) on 4 vCPUs (Intel Xeon), summing to 33 s.", "Our DFT code, r²SCAN relaxation, 2 runs (2 atoms): 12 s (11×11×11 k-mesh, 6 steps) and 35 s (15×15×15 k-mesh, 2 steps) on 4 vCPUs (Intel Xeon).", "Our DFT code, r²SCANh relaxation (2 atoms, 9×9×9 k-mesh, 4 steps): 4.6 min on 16 vCPUs (Intel Xeon).", "Our DFT code, r²SCAN single point with band energies (2 atoms, 9×9×9 k-mesh, bands at 132 k-points): 4 s on 4 vCPUs (Intel Xeon).", "Our DFT code, r²SCANh single point (2 atoms, 6×6×6 k-mesh): 7 s on 16 vCPUs (Intel Xeon).", "Our DFT code, r²SCANh single point with band energies, 2 runs (2 atoms, 6×6×6 k-mesh): 11 s (bands at 1 k-point) and 12 s (bands at 3 k-points) on 16 vCPUs (Intel Xeon).", "Together these used 87 vCPU-minutes."]}}